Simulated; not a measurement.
{"formula": "NaH2AsO4·H2O", "space_group": "P2_1/m", "property": "Seebeck coefficient against doping and temperature", "of": {"carriers": "electrons"}, "method": {"name": "Boltzmann equation at a constant relaxation time, on HSE06's bands with spin–orbit coupling, as our own script fitted them to its levels and r²SCAN's", "program": "The DFT code and BoltzTraP2 26.3.1", "known_error": "In our only tests with gaps over 1 eV in r²SCAN, on three oxides and TiCoSb, whose gaps reach 2.2 eV, it fell short of all 14 measured coefficients, typically by a third."}, "notes": ["BoltzTraP2 interpolated the bands from 156 k-points that symmetry leaves distinct, and misses further points near the edges by about 1 meV.", "Each mass is that of one parabolic band with as many electrons and the same conductivity or Seebeck coefficient.", "The values without an axis are for grains of all orientations side by side. In so low a symmetry the axes are the conductivity's principal ones, which are found anew at each doping and temperature.", "While one sign of carrier conducts, the coefficient depends on how the relaxation time changes with energy, and not on its length. The second set of values has scattering in proportion to the density of states, which in doped crystals missed measurements by more, nearly always falling short, and sometimes had the wrong sign.", "The highest power factor is sought among the dopings of 10¹⁷ to 10²¹ per cm³ that give the coefficient the carriers' own sign, and leave the Fermi level within 0.5 eV of the gap.", "Doping only moves the Fermi level in the static crystal's bands, which is crude at 10²¹ per cm³. Phonon drag and polarons are left out, and whether the crystal can be so doped or so heated isn't calculated.", "The remaining notes are on the crystal's structure and ground state.", "The gap in r²SCAN+rVV10 is typically 20 to 30% too narrow, by our tests."], "caution": "Some of these results are doubtful; see the notes after them.", "structure": {"cell": {"a": 5.353, "b": 7.06, "c": 5.844, "beta": 92.54}, "sites": [["Na", "2a", 0, 0, 0], ["H", "2e", 0.3256, 0.25, 0.7946], ["H", "2e", 0.4542, 0.25, 0.0387], ["H", "4f", 0.2526, 0.059, 0.415], ["As", "2e", 0.6882, 0.25, 0.4775], ["O", "2e", 0.2905, 0.25, 0.9581], ["O", "2e", 0.3746, 0.25, 0.5013], ["O", "2e", 0.7728, 0.25, 0.2097], ["O", "4f", 0.1926, 0.5682, 0.3542]], "relaxed_in": "r²SCAN+rVV10", "starting_structure": "a measured one, of the deuterated compound, from the Crystallography Open Database"}, "values": {"net_doping_per_cm3": [1e+18, 1e+19, 1e+20, 1e+21], "seebeck_coefficient_microvolt_per_K": {"300 K": [-412, -220, -73, null], "600 K": [-503, -307, -132, null], "900 K": [-557, -360, -175, null]}, "seebeck_coefficient_with_scattering_by_density_of_states_microvolt_per_K": {"300 K": [-364, -176, -47, null], "600 K": [-453, -259, -93, null], "900 K": [-506, -309, -130, null]}, "seebeck_coefficient_by_axis_microvolt_per_K": {"best conducting": {"300 K": [-412, -221, -74, null], "600 K": [-504, -308, -133, null], "900 K": [-559, -362, -177, null]}, "second": {"300 K": [-411, -220, -74, null], "600 K": [-503, -307, -132, null], "900 K": [-557, -360, -175, null]}, "third": {"300 K": [-412, -220, -73, null], "600 K": [-502, -307, -131, null], "900 K": [-556, -359, -173, null]}}, "conductivity_over_relaxation_time_1e18_per_ohm_m_s": {"300 K": [0.052, 0.52, 4.9, null], "600 K": [0.05, 0.5, 4.8, null], "900 K": [0.048, 0.48, 4.7, null]}, "conductivity_over_relaxation_time_by_axis_1e18_per_ohm_m_s": {"best conducting": {"300 K": [0.053, 0.53, 5.1, null], "600 K": [0.052, 0.52, 5.0, null], "900 K": [0.05, 0.5, 4.9, null]}, "second": {"300 K": [0.053, 0.53, 5.0, null], "600 K": [0.051, 0.51, 4.9, null], "900 K": [0.05, 0.49, 4.8, null]}, "third": {"300 K": [0.049, 0.49, 4.6, null], "600 K": [0.047, 0.47, 4.5, null], "900 K": [0.045, 0.45, 4.4, null]}}, "fermi_level_above_the_conduction_band_bottom_eV": {"300 K": [-0.06, 0.01, 0.14, null], "600 K": [-0.17, -0.05, 0.12, null], "900 K": [-0.31, -0.13, 0.09, null]}, "conductivity_mass_in_electron_masses": {"300 K": [0.54, 0.55, 0.57, null], "600 K": [0.56, 0.56, 0.58, null], "900 K": [0.58, 0.58, 0.6, null]}, "seebeck_mass_in_electron_masses": {"300 K": [0.53, 0.53, 0.55, null], "600 K": [0.54, 0.54, 0.55, null], "900 K": [0.55, 0.55, 0.55, null]}, "highest_power_factor_over_relaxation_time_1e10_W_per_m_K2_s": {"300 K": 3.0, "600 K": 8.4, "900 K": 15}, "doping_at_that_power_factor_per_cm3": {"300 K": 4e+19, "600 K": 1e+20, "900 K": 2e+20}, "seebeck_coefficient_at_that_power_factor_microvolt_per_K": {"300 K": -129, "600 K": -132, "900 K": -136}, "gap_of_these_bands_eV": 6.12}, "ground_state": {"method": "r²SCAN+rVV10", "program": "dft", "energy_above_hull_meV_per_atom": 0, "magnetic_order": "none"}, "notes_on_the_results": {"notes": ["The bands are r²SCAN's, corrected by a fit to HSE06's own levels at 39 k-points. Near the edges the fit misses a point that is left out of it by about 4 meV, on average.", "The bands have a gap of 6.12 eV, against a gap of 4.86 eV in r²SCAN with spin–orbit coupling.", "Within 0.3 eV of their bottom, the conduction bands have minima at Γ (one valley).", "A null Seebeck coefficient at one doping is where the Fermi level would lie over 0.5 eV beyond the gap, which wasn't calculated.", "The remaining notes are on the crystal's structure and ground state.", "Its volume ends 6% smaller than in the measured structure from which it began. The calculation leaves out thermal and zero-point expansion."]}, "run_times": {"this_property": ["r²SCAN single point (22 atoms, 48 k-points): 7 s on 4 vCPUs (AMD EPYC).", "r²SCAN single point (22 atoms, 180 k-points): 7 s on 16 vCPUs (AMD EPYC).", "r²SCAN single point with band energies (22 atoms, 48 k-points, bands at 103 k-points): 7 s on 16 vCPUs (AMD EPYC).", "r²SCAN single point with band energies, 2 runs (22 atoms, 48 k-points): 10 s (bands at 17 k-points) and 11 s (bands at 28 k-points) on 4 vCPUs (AMD EPYC).", "r²SCAN+SOC single point with band energies, 4 runs (22 atoms, 48 k-points): from 12 s (bands at 9 k-points) to 32 s (bands at 92 k-points) on 16 vCPUs (AMD EPYC), summing to 85 s.", "Gaussian-process model of a hybrid's correction to the bands, 3 runs: 1 s each on 4 vCPUs (AMD EPYC), summing to 3 s.", "HSE06+SOC single point with band energies, 2 runs (22 atoms, 20 k-points, light settings): 67 s (bands at 12 k-points) and 81 s (bands at 18 k-points) on 16 vCPUs (AMD EPYC).", "BoltzTraP2, band interpolation and Boltzmann transport (22 atoms, 14 bands, 156 irreducible k-points): 7 s on 4 vCPUs (AMD EPYC).", "BoltzTraP2, band interpolation and search for valleys (22 atoms, 14 bands, 156 irreducible k-points): 2 s on 4 vCPUs (AMD EPYC).", "Together these used 69 vCPU-minutes."]}}